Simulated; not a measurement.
{"formula": "Na3Ga3Te2O12", "space_group": "Ia-3d", "property": "electric field gradients and quadrupole couplings", "method": {"name": "r²SCAN", "program": "dft", "known_error": "In our tests on 74 crystals, 83 quadrupole couplings of various elements lay typically 10% from the measured ones, and within 25% four times in five, though small ones can be far off."}, "notes": ["The gradients are for atoms at rest. Vzz is the tensor's principal value of largest size. A coupling is the size of eQVzz/h, for the isotope's tabulated quadrupole moment Q (Stone, IAEA, INDC(NDS)-0833, 2021).", "Spin–orbit coupling is left out, which can move the gradients at and beside Te. In our tests it moved some heavy elements' by next to nothing, and Bi's in Bi₂Se₃ by over half.", "The remaining notes are on the crystal's structure and ground state.", "The gap in r²SCAN is typically 20 to 30% too narrow, by our tests."], "structure": {"cell": {"a": 12.372}, "sites": [["Na", "24c", 0.125, 0, 0.25], ["Ga", "24d", 0.375, 0, 0.25], ["Te", "16a", 0, 0, 0], ["O", "96h", 0.0304, 0.0465, 0.6451]], "relaxed_in": "r²SCAN", "starting_structure": "a calculated one from the Materials Project"}, "values": {"sites": {"Na": {"Vzz_1e21_V_per_m2": 0.53, "asymmetry": 0.67, "isotope": "23Na", "quadrupole_coupling_size_MHz": 1.34, "highest_NQR_line_MHz": 0.721}, "Ga": {"Vzz_1e21_V_per_m2": -2.42, "asymmetry": 0.0, "Vzz_axis": "along ⟨100⟩", "isotope": "69Ga", "quadrupole_coupling_size_MHz": 9.99, "highest_NQR_line_MHz": 5.0}, "Te": {"Vzz_1e21_V_per_m2": 5.75, "asymmetry": 0.0}, "O": {"Vzz_1e21_V_per_m2": 12.9, "asymmetry": 0.43, "isotope": "17O", "quadrupole_coupling_size_MHz": 7.97, "highest_NQR_line_MHz": 2.31}}}, "ground_state": {"method": "r²SCAN", "program": "dft", "energy_above_hull_meV_per_atom": 0, "magnetic_order": "none"}, "notes_on_the_results": {"notes": ["Among the atoms of Ga, Vzz lies along 3 different directions.", "By Löwdin's projections, Ga's p orbital along the axis of Vzz holds 0.45 electrons, and the two across it 0.42 each on average. These counts move charge from anions to cations, so they compare only between sites with like neighbours, and to about 0.03 electron. In our tests an imbalance of under 0.2 electron followed the gradient poorly."]}, "run_times": {"this_property": ["r²SCAN single point with electric field gradients (80 atoms, 4×4×4 k-mesh): 24 s on 16 vCPUs (Intel Xeon).", "r²SCAN single point (80 atoms, 4×4×4 k-mesh): 90 s on 16 vCPUs (Intel Xeon).", "Together these used 30 vCPU-minutes."]}}